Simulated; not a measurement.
{"material": "Hf0.5Zr0.5O2 with Ta on 3.12% of the cation sites and N on 1.56% of the anion sites, stress-free", "wanted": "its permittivity, stiffness and piezoelectric constants", "series": ["Hf0.5Zr0.5O2 with 1 X on cation sites and 1 N on anion sites, in a cell of 32 formula units, stress-free: the element X changes", "Fluorite oxides with 1 Ta on cation sites and 1 N on anion sites, in a cell of 32 formula units, stress-free: the host changes", "Hf0.5Zr0.5O2 with n Ta on cation sites and n N on anion sites, in a cell of 32 formula units, stress-free: the number n changes"], "method": "Plane-wave PAW DFT in our DFT code, at 0 K, in a neutral periodic cell of 32 formula units, Zr16Hf15TaO63N, with a smooth cutoff centred at 570 eV (510 in HSE06). Structures were searched with the learned potential PET-MAD, and relaxed on the forces of r²SCAN+rVV10. The cations are in one fixed quasi-random arrangement. Vacancies and guest anions are on the lowest sites that a search of each stress-free phase found. The search for the tetragonal phase leans against forms in which Hf and Zr lose their eighth bond, so such a form can lie lower. The cell's edges are relaxed and its angles held, but for the monoclinic one. Values in r²SCAN, PBEsol, LDA and HSE06 are each relaxed again in that functional, on its own lattice. Gaps are between the last filled and the first empty level on four k-points that include Γ, after a search for lower electronic states. Optical permittivities and Born charges are by perturbation theory, on k-points that our DFT code refines. The ions' harmonic response, the stiffness and the Berry phases are by finite differences on the k-point (¼, ¼, ¼), and in HSE06 on those four points.", "definitions": "Permittivities are relative and at fixed strain, stiffnesses are at fixed field, and piezoelectric constants are the proper ones. All are those of one domain, with no part from moving walls, hopping defects or a change of phase. Axes 1, 2 and 3 are x, y and z, which lie along or near each cell's a, b and c. In the polar phase a is the long axis, and c points along the polarisation as counted from the fluorite structure. The tetragonal phase has a cell like the fluorite's, and its fourfold axis is that of its largest shift, which is usually a. d33f is along c, with the plane across it clamped. A mean is a third of the trace. The effective polar frequency is that at which one vibration with all the Born charges' strength would give the ions' part of the permittivity. The shifts are means along axis 3, for a field or a strain along it, and linearity is tested only there. Coordinations are Hoppe's effective ones.", "known_errors": ["Mean errors of r²SCAN+rVV10 against measurements at room temperature, with marks that were set beforehand: monoclinic and polar fluorites' static permittivity, 17% on 4 values (mark 25%); bulk yttria-stabilised zirconia's static permittivity, 21% on 4 values (mark 20%) and 44% on 1 change with doping, which misses; doped tetragonal and cubic films' static permittivity, 41% on 6 values (mark 25%), which misses; yttria-stabilised zirconia's optical permittivity, 9% on 1 value (mark 10%).", "For HfO2 and its alloys alone, the sizes were off by these amounts: static permittivity −31 to +145% (8 values).", "For ZrO2 and its alloys alone, the sizes were off by these amounts: static permittivity −11 to +27% (6 values); optical permittivity +9% (1 value).", "Laboratories differ by up to about half on these permittivities. Stiffnesses, piezoelectric constants, strained films and uncompensated vacancies weren't checked against measurements.", "Against denser k-meshes, in one or two doped cells, the semilocal permittivities, stiffnesses and e33 moved by 0.2% at most, and the shears' e by under 2%, but the one k-point splits tetragonal HfO2's two equal principal values by up to 6%.", "In 16 polar cells VASP, along our DFT code's patterns of shifts, differed on average by 2.9% in the ions' part of ε33, 3.7% in e33 and 0.6% in C33.", "In 3 doped hafnias, the standard deviation between two or three quasi-random arrangements was 0 to 2% in the monoclinic phase's mean static permittivity, 1 to 5% in the polar one's, 18 to 39% in the tetragonal one's and 7 to 43% in e33.", "In 5 doped zirconias, the standard deviation between two or three quasi-random arrangements was 0 to 1% in the monoclinic phase's mean static permittivity, 1 to 10% in the polar one's, 2 to 7% in the tetragonal one's and 3 to 32% in e33."], "doubts": ["Some of these results are doubtful; see the notes after them."], "phases": {"polar orthorhombic (Pca2₁)": {"mean_static_permittivity": {"r²SCAN+rVV10": 23.3, "r²SCAN": 24.1, "PBEsol": 24.7, "LDA": 23.2, "HSE06": 23.1}, "static_permittivity_11_22_33": {"r²SCAN+rVV10": [20.3, 25.2, 24.6], "r²SCAN": [20.7, 26.2, 25.5], "PBEsol": [21.5, 27.1, 25.4], "LDA": [20.4, 25.4, 23.6], "HSE06": [19.9, 25.0, 24.6]}, "mean_optical_permittivity": {"r²SCAN+rVV10": 4.99, "r²SCAN": 4.96, "PBEsol": 5.43, "LDA": 5.43, "HSE06": 4.63}, "e33_C_per_m2": {"r²SCAN+rVV10": -1.48, "r²SCAN": -1.36, "PBEsol": -1.4, "LDA": -1.56, "HSE06": -1.34}, "e31_C_per_m2": {"r²SCAN+rVV10": -1.73, "r²SCAN": -2.04, "PBEsol": -1.65, "LDA": -1.3, "HSE06": -2.09}, "e32_C_per_m2": {"r²SCAN+rVV10": -1.69, "r²SCAN": -1.72, "PBEsol": -1.61, "LDA": -1.54, "HSE06": -1.65}, "e15_C_per_m2": {"r²SCAN+rVV10": -0.28, "r²SCAN": -0.34, "PBEsol": -0.28, "LDA": -0.2, "HSE06": -0.35}, "e24_C_per_m2": {"r²SCAN+rVV10": 0.71, "r²SCAN": 0.71, "PBEsol": 0.76, "LDA": 0.77, "HSE06": 0.62}, "d33_pm_per_V": {"r²SCAN+rVV10": -2.1, "r²SCAN": -1.5, "PBEsol": -2.0, "LDA": -2.7, "HSE06": -1.5}, "d31_pm_per_V": {"r²SCAN+rVV10": -2.9, "r²SCAN": -4.3, "PBEsol": -2.8, "LDA": -1.3, "HSE06": -4.6}, "d32_pm_per_V": {"r²SCAN+rVV10": -2.4, "r²SCAN": -2.3, "PBEsol": -2.4, "LDA": -2.3, "HSE06": -2.0}, "d15_pm_per_V": {"r²SCAN+rVV10": -2.9, "r²SCAN": -3.9, "PBEsol": -3.1, "LDA": -2.1, "HSE06": -4.1}, "d24_pm_per_V": {"r²SCAN+rVV10": 7.7, "r²SCAN": 7.8, "PBEsol": 8.8, "LDA": 8.4, "HSE06": 6.6}, "d33f_pm_per_V": {"r²SCAN+rVV10": -3.75, "r²SCAN": -3.4, "PBEsol": -3.67, "LDA": -3.96, "HSE06": -3.28}, "C11_C22_C33_GPa": {"r²SCAN+rVV10": [392, 406, 396], "r²SCAN": [367, 404, 399], "PBEsol": [379, 390, 381], "LDA": [418, 409, 394], "HSE06": [364, 415, 410]}, "C23_C13_C12_GPa": {"r²SCAN+rVV10": [132, 115, 151], "r²SCAN": [131, 106, 139], "PBEsol": [130, 116, 148], "LDA": [139, 133, 169], "HSE06": [133, 103, 137]}, "C44_C55_C66_GPa": {"r²SCAN+rVV10": [93, 94, 133], "r²SCAN": [91, 88, 128], "PBEsol": [86, 88, 127], "LDA": [91, 98, 137], "HSE06": [95, 87, 128]}, "Hill_bulk_and_shear_moduli_GPa": {"r²SCAN+rVV10": [221, 115], "r²SCAN": [213, 112], "PBEsol": [215, 109], "LDA": [233, 115], "HSE06": [214, 114]}, "gap_eV": {"r²SCAN+rVV10": 4.01, "r²SCAN": 4.04, "PBEsol": 3.55, "LDA": 3.53, "HSE06": 5.08}, "lattice_constants_A": {"r²SCAN+rVV10": [5.249, 5.036, 5.062], "r²SCAN": [5.266, 5.046, 5.078], "PBEsol": [5.241, 5.03, 5.055], "LDA": [5.196, 4.992, 5.014], "HSE06": [5.255, 5.041, 5.071]}, "what_explains_them_in_r²SCAN+rVV10": {"volume_per_cation_site_A3": 33.45, "density_g_per_cm3": 8.283, "by_element": {"Ta": {"coordination": 6.5, "bond_A": 2.058, "bader_charge_e": 2.96, "mean_born_charge_e": 6.12, "shift_against_O_pm_per_MV_per_cm": 0.9, "shift_against_O_pm_per_percent_of_strain": -1.12}, "Hf": {"coordination": 6.8, "bond_A": 2.133, "bader_charge_e": 2.73, "mean_born_charge_e": 5.26, "shift_against_O_pm_per_MV_per_cm": 0.75, "shift_against_O_pm_per_percent_of_strain": -1.07}, "Zr": {"coordination": 6.7, "bond_A": 2.146, "bader_charge_e": 2.69, "mean_born_charge_e": 5.34, "shift_against_O_pm_per_MV_per_cm": 0.81, "shift_against_O_pm_per_percent_of_strain": -1.11}, "O": {"coordination": 3.4, "bond_A": 2.136, "bader_charge_e": -1.35, "mean_born_charge_e": -2.65}, "N": {"coordination": 3.6, "bond_A": 2.102, "bader_charge_e": -1.64, "mean_born_charge_e": -3.27, "shift_against_O_pm_per_MV_per_cm": 0.35, "shift_against_O_pm_per_percent_of_strain": -0.58}}, "anions'_mean_polar_shift_A": 0.286, "vacancies'_and_guest_anions'_sites": [{"what": "N", "bonded_sites": ["Hf", "Ta", "Zr", "Zr"], "nearest_dopant_A": 2.1}], "effective_polar_frequency_per_cm": 310, "ions'_part_of_the_permittivity_33": {"linear": 19.6, "between fields of ±1 MV/cm": 19.6}, "with_the_ions_clamped": {"e33_C_per_m2": 0.64, "C33_GPa": 442}, "ions'_part_of_e33_C_per_m2": {"linear": -2.12, "between strains of ±0.5%": -2.13}}}, "tetragonal (P4₂/nmc)": {"mean_static_permittivity": {"r²SCAN+rVV10": 66.2, "r²SCAN": 77.6, "PBEsol": 69.5, "LDA": 47.6, "HSE06": 68.1}, "static_permittivity's_principal_values": {"r²SCAN+rVV10": [18.2, 79.3, 101.2], "r²SCAN": [18.2, 101.9, 112.7], "PBEsol": [19.5, 84.6, 104.5], "LDA": [19.8, 59.6, 63.3], "HSE06": [18.6, 84.7, 100.9]}, "mean_optical_permittivity": {"r²SCAN+rVV10": 5.01, "r²SCAN": 4.97, "PBEsol": 5.47, "LDA": 5.5, "HSE06": 4.66}, "Hill_bulk_and_shear_moduli_GPa": {"r²SCAN+rVV10": [189, 66]}, "gap_eV": {"r²SCAN+rVV10": 4.28, "r²SCAN": 4.33, "PBEsol": 3.76, "LDA": 3.72, "HSE06": 5.36}, "lattice_constants_A": {"r²SCAN+rVV10": [5.192, 5.065, 5.063], "r²SCAN": [5.222, 5.077, 5.076], "PBEsol": [5.176, 5.057, 5.056], "LDA": [5.107, 5.018, 5.017], "HSE06": [5.202, 5.067, 5.066]}, "share_of_Hf_and_Zr_with_eight_bonds_of_those_that_vacancies_allow": {"r²SCAN+rVV10": 1.0, "r²SCAN": 1.0, "PBEsol": 1.0, "LDA": 1.0, "HSE06": 1.0}, "what_explains_them_in_r²SCAN+rVV10": {"volume_per_cation_site_A3": 33.29, "density_g_per_cm3": 8.325, "by_element": {"Ta": {"coordination": 4.6, "bond_A": 1.958, "bader_charge_e": 2.89, "mean_born_charge_e": 5.81, "shift_against_O_pm_per_MV_per_cm": 5.0}, "Hf": {"coordination": 6.6, "bond_A": 2.137, "bader_charge_e": 2.74, "mean_born_charge_e": 5.34, "shift_against_O_pm_per_MV_per_cm": 3.56}, "Zr": {"coordination": 6.7, "bond_A": 2.156, "bader_charge_e": 2.7, "mean_born_charge_e": 5.42, "shift_against_O_pm_per_MV_per_cm": 3.17}, "O": {"coordination": 3.3, "bond_A": 2.142, "bader_charge_e": -1.36, "mean_born_charge_e": -2.69}, "N": {"coordination": 2.9, "bond_A": 2.054, "bader_charge_e": -1.63, "mean_born_charge_e": -3.18, "shift_against_O_pm_per_MV_per_cm": 0.61}}, "largest_shear_stress_that_the_held_shape_leaves_GPa": 0.2, "anions'_mean_tetragonal_shift_along_a_b_c_A": [0.27, 0.03, 0.02], "vacancies'_and_guest_anions'_sites": [{"what": "N", "bonded_sites": ["Hf", "Ta", "Zr", "Zr"], "nearest_dopant_A": 2.1}], "effective_polar_frequency_per_cm": 171, "ions'_part_of_the_permittivity_33": {"linear": 83.8, "between fields of ±1 MV/cm": 83.8}}}, "monoclinic (P2₁/c)": {"mean_static_permittivity": {"r²SCAN+rVV10": 18.7, "r²SCAN": 19.1, "PBEsol": 19.6, "LDA": 18.7, "HSE06": 18.3}, "static_permittivity's_principal_values": {"r²SCAN+rVV10": [15.4, 19.5, 21.2], "r²SCAN": [15.9, 19.7, 21.6], "PBEsol": [16.3, 20.2, 22.4], "LDA": [15.4, 19.3, 21.3], "HSE06": [15.5, 18.8, 20.5]}, "mean_optical_permittivity": {"r²SCAN+rVV10": 4.82, "r²SCAN": 4.78, "PBEsol": 5.22, "LDA": 5.23, "HSE06": 4.46}, "Hill_bulk_and_shear_moduli_GPa": {"r²SCAN+rVV10": [188, 99]}, "gap_eV": {"r²SCAN+rVV10": 3.97, "r²SCAN": 4.02, "PBEsol": 3.5, "LDA": 3.45, "HSE06": 5.08}, "lattice_constants_A": {"r²SCAN+rVV10": [5.282, 5.108, 5.199], "r²SCAN": [5.315, 5.131, 5.196], "PBEsol": [5.29, 5.112, 5.183], "LDA": [5.232, 5.066, 5.154], "HSE06": [5.312, 5.135, 5.18]}, "what_explains_them_in_r²SCAN+rVV10": {"angles_deg": [90.0, 90.0, 99.3], "volume_per_cation_site_A3": 34.61, "density_g_per_cm3": 8.005, "by_element": {"Ta": {"coordination": 6.6, "bond_A": 2.063, "bader_charge_e": 2.96, "mean_born_charge_e": 5.97, "shift_against_O_pm_per_MV_per_cm": 0.48}, "Hf": {"coordination": 6.7, "bond_A": 2.128, "bader_charge_e": 2.72, "mean_born_charge_e": 5.21, "shift_against_O_pm_per_MV_per_cm": 0.52}, "Zr": {"coordination": 6.7, "bond_A": 2.14, "bader_charge_e": 2.68, "mean_born_charge_e": 5.25, "shift_against_O_pm_per_MV_per_cm": 0.53}, "O": {"coordination": 3.4, "bond_A": 2.133, "bader_charge_e": -1.35, "mean_born_charge_e": -2.62}, "N": {"coordination": 3.8, "bond_A": 2.121, "bader_charge_e": -1.67, "mean_born_charge_e": -3.18, "shift_against_O_pm_per_MV_per_cm": 0.04}}, "largest_shear_stress_that_the_held_shape_leaves_GPa": 0.2, "vacancies'_and_guest_anions'_sites": [{"what": "N", "bonded_sites": ["Hf", "Ta", "Zr", "Zr"], "nearest_dopant_A": 2.2}], "effective_polar_frequency_per_cm": 350, "ions'_part_of_the_permittivity_33": {"linear": 14.5, "between fields of ±1 MV/cm": 14.6}}}}, "changes": {"from": "Hf0.5Zr0.5O2, stress-free", "the polar phase's mean static permittivity": {"r²SCAN+rVV10": 0.4, "r²SCAN": 0.5, "PBEsol": 0.5, "LDA": 0.5, "HSE06": 0.4, "methods_agree_on_the_sign": "yes"}, "the polar phase's e33, in C/m²": {"r²SCAN+rVV10": 0.04, "r²SCAN": 0.01, "PBEsol": 0.04, "LDA": 0.05, "HSE06": 0.01, "methods_agree_on_the_sign": "too close to tell"}, "the polar phase's d33 with its plane clamped, in pm/V": {"r²SCAN+rVV10": 0.13, "r²SCAN": 0.08, "PBEsol": 0.15, "LDA": 0.2, "HSE06": 0.04, "methods_agree_on_the_sign": "too close to tell"}, "the tetragonal phase's mean static permittivity": {"r²SCAN+rVV10": 6.0, "r²SCAN": 0.3, "PBEsol": 6.1, "LDA": 1.4, "HSE06": 5.2, "methods_agree_on_the_sign": "too close to tell"}, "the monoclinic phase's mean static permittivity": {"r²SCAN+rVV10": 0.2, "r²SCAN": 0.3, "PBEsol": 0.2, "LDA": 0.2, "HSE06": 0.2, "methods_agree_on_the_sign": "too close to tell"}}, "r²SCAN+rVV10_structure_of_the_polar_phase": {"cell_A": [[10.498, 0.0, 0.0], [0.0, 10.071, 0.0], [0.0, 0.0, 10.125]], "fractional_positions": {"Ta": "0.9892 0.9857 0.9964", "Hf": "0.9840 0.9905 0.5002; 0.0176 0.7585 0.2526; 0.9843 0.4918 0.5001; 0.0158 0.2590 0.7496; 0.7336 0.7587 0.4999; 0.7339 0.2594 0.5011; 0.5153 0.7585 0.7497; 0.5159 0.7583 0.2502; 0.4833 0.4915 0.9995; 0.4833 0.4916 0.4996; 0.5153 0.2596 0.7499; 0.2670 0.9907 0.2514; 0.2318 0.7625 0.9999; 0.2342 0.7587 0.5006; 0.2354 0.2566 0.9966", "Zr": "0.0165 0.7617 0.7515; 0.9856 0.4920 0.0004; 0.0152 0.2576 0.2510; 0.7645 0.9931 0.7502; 0.7667 0.9926 0.2491; 0.7336 0.7572 0.9995; 0.7656 0.4918 0.7500; 0.7655 0.4916 0.2514; 0.7355 0.2580 0.9999; 0.4840 0.9908 0.0002; 0.4841 0.9908 0.5012; 0.5152 0.2591 0.2501; 0.2633 0.9897 0.7527; 0.2655 0.4923 0.7499; 0.2653 0.4923 0.2474; 0.2340 0.2577 0.5002", "O": "0.8650 0.8609 0.8769; 0.8825 0.8562 0.6240; 0.8671 0.8535 0.3732; 0.8922 0.8586 0.1206; 0.9327 0.5921 0.8225; 0.8174 0.5902 0.5680; 0.9351 0.5892 0.3199; 0.8170 0.5906 0.0708; 0.8670 0.3557 0.8736; 0.8835 0.3553 0.6243; 0.8667 0.3543 0.3756; 0.8846 0.3544 0.1242; 0.9350 0.0914 0.8265; 0.8173 0.0908 0.5695; 0.9351 0.0881 0.3202; 0.8179 0.0862 0.0655; 0.6152 0.8946 0.8740; 0.6332 0.8931 0.6251; 0.6168 0.8935 0.3749; 0.6349 0.8918 0.1254; 0.6838 0.6620 0.8186; 0.5670 0.6596 0.5689; 0.6838 0.6609 0.3198; 0.5654 0.6595 0.0700; 0.6156 0.3946 0.8749; 0.6328 0.3944 0.6246; 0.6166 0.3942 0.3762; 0.6336 0.3949 0.1244; 0.6834 0.1623 0.8172; 0.5668 0.1604 0.5698; 0.6857 0.1606 0.3201; 0.5680 0.1586 0.0700; 0.3682 0.8522 0.8753; 0.3825 0.8533 0.6254; 0.3670 0.8538 0.3748; 0.3821 0.8547 0.1259; 0.4359 0.5882 0.8177; 0.3173 0.5894 0.5678; 0.4351 0.5890 0.3183; 0.3160 0.5886 0.0658; 0.3667 0.3547 0.8746; 0.3843 0.3548 0.6240; 0.3660 0.3563 0.3739; 0.3843 0.3544 0.1225; 0.4336 0.0904 0.8196; 0.3155 0.0881 0.5661; 0.4344 0.0883 0.3177; 0.3150 0.0893 0.0697; 0.1332 0.8944 0.6230; 0.1175 0.8948 0.3761; 0.1315 0.8971 0.1286; 0.1842 0.6598 0.8213; 0.0684 0.6593 0.5681; 0.1852 0.6619 0.3195; 0.0693 0.6577 0.0755; 0.1157 0.3936 0.8743; 0.1319 0.3946 0.6241; 0.1153 0.3950 0.3738; 0.1349 0.3860 0.1230; 0.1860 0.1655 0.8139; 0.0649 0.1591 0.5697; 0.1838 0.1598 0.3168; 0.0640 0.1494 0.0617", "N": "0.1125 0.8993 0.8802"}}, "notes_on_the_results": {"doubts": ["The methods disagree widely on the tetragonal phase's mean static permittivity: from 47.6 to 77.6."]}, "run_times": ["one phase's search with PET-MAD, and its r²SCAN+rVV10 relaxations in our DFT code, 6 runs (96 atoms): 487 to 4,419 s each on 8 vCPUs (AMD EPYC, Intel Xeon).", "r²SCAN+rVV10 relaxations and responses to fields and strains, for 3 phases, in our DFT code (96 atoms): 9,683 s on 16 vCPUs (Intel Xeon).", "the phases relaxed again in r²SCAN, in our DFT code, with steps from PET-MAD (96 atoms): 301 s on 8 vCPUs (AMD EPYC).", "r²SCAN relaxations and responses to fields and strains, for 3 phases, in our DFT code (96 atoms): 7,300 s on 8 vCPUs (Intel Xeon).", "the phases relaxed again in PBEsol, in our DFT code, with steps from PET-MAD (96 atoms): 210 s on 8 vCPUs (Intel Xeon).", "PBEsol relaxations and responses to fields and strains, for 3 phases, in our DFT code (96 atoms): 6,467 s on 8 vCPUs (Intel Xeon).", "the phases relaxed again in LDA, in our DFT code, with steps from PET-MAD (96 atoms): 283 s on 8 vCPUs (AMD EPYC 9755).", "LDA relaxations and responses to fields and strains, for 3 phases, in our DFT code (96 atoms): 5,733 s on 8 vCPUs (Intel Xeon).", "HSE06 relaxations and responses to fields and strains, for 3 phases, in our DFT code (96 atoms): 35,152 s on 16 vCPUs (Intel Xeon)."]}